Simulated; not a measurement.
{"formula": "BiMn2O5", "space_group": "Pbam", "property": "a first look at the mean thermal expansion and, from orthorhombic up, each axis's", "method": {"name": "quasi-harmonic phonons in a learned potential, starting from the crystal as relaxed in r²SCAN+U (U = 1.7 eV on Mn)", "program": "the learned potential PET-OMat", "settings": {"potential": "PET-OMat"}, "run_in": "PET-OMat", "by_quantity": ["bulk modulus: PET-OMat, Reuss's bound at 300 K, on a structure that the potential relaxed and DFT didn't", "Grüneisen parameter: PET-OMat, quasi-harmonic to first order, on a structure that the potential relaxed and DFT didn't, at 300 K", "heat capacity: PET-OMat, quasi-harmonic to first order, at constant pressure, on a structure that the potential relaxed and DFT didn't, at 300 K", "linear thermal expansion: PET-OMat, quasi-harmonic to first order, on a structure that the potential relaxed and DFT didn't, at 300 K; a mean over directions"], "in_general": "The potential, not DFT, relaxes the crystal, whose phonons are calculated with it pulled and pushed. Grüneisen's relation gives the expansion, at the volume of 0 K. A potential's phonons can change erratically with strain. Which axis expands most is often wrong. The potential gives the forces and stresses. Our own scripts relax the crystal and take its compliance and force constants by finite differences, phonopy interpolates those, and the scripts sum over the modes.", "caveats": ["This first-order formula was chosen here over the full quasi-harmonic one because it matched measured expansions better, and this crystal may have been among those compared."]}, "caution": "Some of these results are doubtful; see the notes after them.", "structure": {"cell": {"a": 7.562, "b": 8.555, "c": 5.785}, "sites": [["Bi", "4g", 0.158, 0.3348, 0], ["Mn", "4e", 0, 0, 0.259], ["Mn", "4h", 0.0927, 0.6503, 0.5], ["O", "4f", 0, 0.5, 0.2859], ["O", "4g", 0.1543, 0.0561, 0], ["O", "4h", 0.1448, 0.0727, 0.5], ["O", "8i", 0.1128, 0.8004, 0.2531]], "relaxed_in": "r²SCAN+U (U = 1.7 eV on Mn)", "starting_structure": "a measured one from the Crystallography Open Database"}, "values": {"mean_linear_thermal_expansion_at_300_K_by_a_learned_potential_in_10⁻⁶/K": 9.7, "mean_linear_thermal_expansion_from_300_to_1000_K_by_a_learned_potential_in_10⁻⁶/K": null, "mean_Grüneisen_parameter_at_300_K_by_a_learned_potential": 1.29, "thermal_pressure_coefficient_at_300_K_by_a_learned_potential_in_MPa/K": 3.45, "Reuss_bulk_modulus_at_300_K_by_a_learned_potential_in_GPa": "114.0 (and 123.5 at 0 K without vibrations)", "heat_capacity_at_constant_pressure_at_300_K_by_a_learned_potential_in_J/(K·mol_of_atoms)": 19.9, "thermal_expansion_along_a_at_300_K_by_a_learned_potential_in_10⁻⁶/K": 18.0, "thermal_expansion_along_b_at_300_K_by_a_learned_potential_in_10⁻⁶/K": 4.1, "thermal_expansion_along_c_at_300_K_by_a_learned_potential_in_10⁻⁶/K": 7.1}, "notes_on_the_results": {"notes": ["Thermal expansion, quasi-harmonic to first order, in the learned potential PET-OMat, which learned PBE. The potential itself relaxed the crystal, to 12.16 Å³ per atom, and every value here is for that structure, which DFT didn't relax. The phonons are on a dense mesh, with the crystal pulled and pushed a little. The axes are those of its cell in Pbam, with a = 7.66, b = 8.66 and c = 5.87 Å. The values along them are very unsure: the length of our pulls alone can part two equivalent directions by 10 × 10⁻⁶/K, as it did when hcp Zr was treated as orthorhombic. It leaves out electrons, spins, defects, melting and other changes of phase, and any anharmonicity beyond the modes' shift with strain. PET-OMat learned the oxides and fluorides of Mn with a Hubbard U. PET-OMat takes no spins as input, and learned mostly from parallel ones.", "At 300 K the mean linear coefficient is 9.7 × 10⁻⁶/K: 18.0 along a, 4.1 along b and 7.1 along c. The mean coefficient is 5.0 at 100 K, 8.1 at 200 K, 10.5 at 400 K, 10.9 at 500 K and 11.3 at 700 K. By 1000 K its length along an axis has changed by over 1.7%, beyond which this first-order theory isn't trusted. At face value, and if the crystal stays solid, it gives an average of 11.1 from 300 to 1000 K, which isn't counted as a result. The modes and the stiffness are kept as at 0 K, so a real crystal's coefficient usually rises further when hot.", "At 300 K the coefficient is the mean Grüneisen parameter, 1.29, times the heat capacity, 2.66 J/(K cm³), over three times the bulk modulus, 118.2 GPa by Reuss's bound, all at the volume that zero-point motion gives at 0 K. The first two multiply to the thermal pressure coefficient, by which the pressure rises at fixed volume: 3.45 MPa/K.", "The lowest third of the modes, at 141 cm⁻¹ on average and with 37% of their kinetic energy on Bi, have a Grüneisen parameter of 1.80, and add 5.5 × 10⁻⁶/K to the mean coefficient. For the middle third (345 cm⁻¹, 69% on O) those are 0.93 and 2.4, and for the highest (522 cm⁻¹, 87% on O) 0.98 and 1.9.", "If the cell were held, the thermal pressure would grow by 3.45 along a, 3.43 along b and 3.46 along c, in MPa/K. The compliances that turn that into strain, at the volume of 0 K, are S₁₁ = 9.80, S₂₂ = 5.37, S₃₃ = 5.41, S₁₂ = −2.69, S₁₃ = −1.92 and S₂₃ = −1.46 per TPa.", "Zero-point motion changes the static crystal's volume by +0.72%, and warming to 300 K by a further +0.54%. That takes the bulk modulus from the static crystal's 123.5 GPa to 114.0. The heat capacity at 300 K is 19.7 J/(K·mol of atoms) at constant volume, and 19.9 at constant pressure."], "on_the_method": {"caveats": ["The phonons are on a dense mesh, with the crystal pulled and pushed a little. The axes are those of its cell in Pbam, with a = 7.66, b = 8.66 and c = 5.87 Å. The values along them are very unsure: the length of our pulls alone can part two equivalent directions by 10 × 10⁻⁶/K, as it did when hcp Zr was treated as orthorhombic. It leaves out electrons, spins, defects, melting and other changes of phase, and any anharmonicity beyond the modes' shift with strain."]}}, "run_times": {"this_calculation": ["The learned potential PET-OMat, relaxation (32 atoms): 12 s on 4 vCPUs (Intel Xeon).", "The learned potential PET-OMat, relaxation, and quasi-harmonic phonons in supercells (32-atom unit cell): 3.6 min on 16 vCPUs (AMD EPYC).", "Together these used 59 vCPU-minutes."]}}